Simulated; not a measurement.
{"formula": "WMo5", "space_group": "Cmmm", "property": "optical response and colour of a metal", "method": {"name": "r²SCAN", "program": "dft", "known_error": "In our tests on 21 metals, its reflectance near 633 nm missed the measured one by 4 percentage points in the median, but by 19 to 28 in copper, TiN and AuAl₂, and in an earlier test by 38 in VN."}, "notes": ["The spectrum is that of independent particles, without local fields or spin–orbit coupling. The free electrons' damping isn't calculated, but taken as 0.1 eV. The transitions between bands are smeared by 0.1 eV, and their lifetimes, which would smooth peaks and dips, are left out.", "A reflectance is a flat surface's at normal incidence, and the colour is that of its mirror reflection in daylight. They and ε are means over polarisations. The film is free-standing and has that mean ε, and the sunlight is AM1.5G. The sphere is far smaller than the wavelength, and a value for a range is a mean over photon energy.", "The lowest plasmon is taken as the first energy at which ε₁ rises through zero with an ε₂ under 2, or under 5 if that zero is sharp. The strongest peak of energy loss can lie far higher. Over 8 eV ε₁ often grazes zero, so the plasmon can be many eV wide, and another zero could have counted. Its energy hasn't been tested against measurement."], "structure": {"cell": {"a": 4.463, "b": 13.374, "c": 3.153}, "sites": [["W", "2a", 0, 0, 0], ["Mo", "2c", 0.5, 0, 0.5], ["Mo", "4i", 0, 0.3333, 0], ["Mo", "4j", 0, 0.1669, 0.5]], "relaxed_in": "r²SCAN", "starting_structure": "a calculated one from the Alexandria database"}, "values": {"unscreened_plasma_energy_of_free_electrons_eV": 7.82, "least_unscreened_plasma_energy_over_polarisations_eV": 7.64, "polarisation_of_plasmon_and_onset": "none, as they are those of the mean ε", "lowest_plasmon_eV": 11.08, "interband_onset_eV": null, "reflectance_percent": {"450 nm": 60, "550 nm": 58, "633 nm": 58, "650 nm": 58}, "permittivity_at_633_nm": {"ε1": 4.2, "ε2": 31}, "interband_ε2": {"0.5 eV": 26, "0.75 eV": 23, "1 eV": 22, "1.25 eV": 19, "1.5 eV": 21, "2 eV": 30, "3 eV": 24, "5 eV": 24}, "colour_CIELAB": {"L*": 81, "a*": 1, "b*": -1, "C*": 1}, "sunlight_absorbed_by_an_opaque_piece_percent": 34, "daylight_through_a_10_nm_film_percent": 14, "width_of_hyperbolic_range_eV": 0.0, "absorption_of_a_small_sphere_in_water_um2_per_um3": {"400 to 700 nm": 9.0, "700 to 1350 nm": 4.7}, "mean_interband_ε2_from_800_to_2500_nm": 21}, "ground_state": {"method": "r²SCAN", "program": "dft", "energy_above_hull_meV_per_atom": 1, "magnetic_order": "none"}, "notes_on_the_results": {"notes": ["The free electrons' plasma energy is 7.82 eV (7.9 along a, 7.6 along b and 8.0 along c). The mean ε₁ first rises through zero at 1.51 eV, but with an ε₂ of 23 that is too damped to count as a plasmon. The lowest zero that is sharp, or has little loss, is the plasmon at 11.08 eV.", "Up to 8 eV, the mean ε₂ of the transitions between bands has local peaks of 31 at 2.5 eV and 29 at 4.7 eV. It is already over 1 at 0.3 eV, the lowest energy that is looked at, so no onset is given. A clear window, in which it stays under 1 just above the plasmon, is looked for only where the plasmon lies under 5 eV.", "The absorption of a small sphere of it in water has no strong, clear peak between 0.5 and 5 eV, but rises to 18 μm² per μm³ by 5 eV. The sphere's plasmon needs ε₁ near −3.5 and a small ε₂.", "From 3.39 eV to 3.45 eV, ε₁ is negative for one polarisation and positive for another. But to count as hyperbolic it has to be larger in size than ε₂ in both, and no such range is 0.05 eV wide. Within that stretch it comes nearest at 3.42 eV, where ε is −0.14 + 22i along a, 0.08 + 21i along b and 0.19 + 21i along c."]}, "run_times": {"this_property": ["r²SCAN single point with independent-particle optics (6 atoms, 640 k-points, 160-point k-mesh for the optics, 104 bands, k·p interpolation between the k-points): 2.0 min on 4 vCPUs (AMD EPYC)."]}}